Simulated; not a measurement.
{"material": "ScGa3", "space_group": "Pm-3m (221)", "method": "Plane-wave PAW DFT in our DFT code, on a perfect, fully ordered crystal, which may really be disordered, or stable only at another pressure or temperature. The main method, r²SCAN, relaxed it at 0 K within its space group, and searched its primitive cell for a lower electronic or magnetic state. Its Fermi surface is in r²SCAN, PBEsol, LAK (the meta-GGA of Lebeda, Aschebrock and Kümmel), HSE06 and r²SCAN with spin–orbit coupling, all from that structure and any moments, with no further search. Spin–orbit coupling is left out unless it's named. The interpolated bands were cut into sheets at a row of energies, for a thermal mean at 295 K, and Chambers's formula was summed over the electrons' semiclassical orbits on them, without magnetic breakdown. Except in any section on phonons, the scattering isn't calculated. Every state is assumed to have either the same mean free path λ or the same relaxation time, whose size then cancels from the weak-field Hall coefficient. In r²SCAN with spin–orbit coupling the sheets are the program's coarser ones, since the run with the usual ones failed. The Hall tensors for assumed scattering in r²SCAN with spin–orbit coupling, at 295 K, and any bands' parts of them, come instead from further runs, in which our own code summed the weak-field limit of Chambers's formula over the sheets' triangles, with no orbits. Those sheets were cut at the usual accuracy, though in r²SCAN with spin–orbit coupling without the program's optional refinement.", "definitions": "The Hall tensor R is that of E = (R B) × J, and is negative for electrons. Its mean is a third of its trace. The Hall density is 1/|eR|, from that mean, and counts the carriers only for a single round pocket. ρλ is the resistivity times an equal path, and its mean is that of the mean conductivity. The Hall mobility is the size of the mean R over the mean resistivity, so in an anisotropic metal it mixes directions. It's left out where the anisotropy is extreme, or puts it above the mobility for every choice of axes. The ballistic conductance is per area of the named plane. x lies along a, y in the plane of a and b, and z at right angles to both.", "tests": "Our tests, as shares of a Hall tensor's largest component (or of 0.5e-10 m³/C, if that is more), for assumed scattering: in the main method, finer meshes and sheets moved about 4,000 metals' tensors at 0 K by a median 0.3%, about one in 100 by over 10%, and the worst by 56%. Our own sum over the triangles stands in for the orbits where the usual sheets failed, where ρλ differs over tenfold between directions, or where the tensors at 0 and 295 K lie very far apart. In PBEsol, VASP with BoltzTraP2 repeated 131 cells of up to 8 atoms within a median 2.5% for equal paths and 5% for equal times, though a tenth were over about 20% off, and the worst 73%. The finer settings moved the mean transverse magnetoresistance at 100 T nm by a median 0.3% of itself and up to 20%, where it's over 0.001%. HSE06's k-mesh is twice as coarse as the others', and neither it nor the phonons' meshes were tested.", "lab_check": "Our Hall coefficients missed their lab check, which was fixed beforehand for equal paths. In 15 nonmagnetic compounds at room temperature, two of them silicides and none an aluminide, the main method's differed from the measured ones by a median 59%, with one sign wrong, and 5 of 14 elements' signs were wrong too. For equal times the compounds' differed by 57%, with no sign wrong. With the phonons' own scattering they differed by 39%, with no sign wrong, in the 14 that gave a value. Most of the measurements are of films or were read off figures, and three doubtful ones were left out. Other studies of three of our worst misses, which we looked for only afterwards, differ from those used by up to tenfold and lie nearer to ours, so these figures may overstate our errors up to twofold.", "series": ["The Ga–Sc system: Hall coefficients", "Crystals in Pm-3m with 1 Sc and 3 X in the primitive cell: Hall coefficients"], "with_the_phonons'_scattering": {"method": "The linearised Boltzmann equation was solved at 295 K, at each functional's own 0 K lattice and without spin–orbit coupling, with harmonic phonons and their couplings from density-functional perturbation theory. It leaves out thermal expansion, anharmonicity, defects and all other scattering. The mean free path is ρλ over the resistivity, averaged over three axes.", "by_method": {"r²SCAN": {"Hall_coefficient_1e-10_m3_C": -2.78, "resistivity_uohm_cm": 12.5, "mean_free_path_nm": 7.35, "Hall_mobility_cm2_V_s": 22.0, "cell_lengths_A": [4.073, 4.073, 4.073]}, "PBEsol": {"Hall_coefficient_1e-10_m3_C": -2.65, "resistivity_uohm_cm": 11.8, "mean_free_path_nm": 7.65, "Hall_mobility_cm2_V_s": 22.0, "cell_lengths_A": [4.048, 4.048, 4.048]}, "RPBE": {"Hall_coefficient_1e-10_m3_C": -2.61, "resistivity_uohm_cm": 14.2, "mean_free_path_nm": 6.45, "Hall_mobility_cm2_V_s": 18.0, "cell_lengths_A": [4.168, 4.168, 4.168]}}, "the_resistivity's_lab_check": "This method missed its lab check. At room temperature the main method differed from the measured phonon-limited resistivities of 10 compounds by a factor of 1.6 on average (7 too low). Studies of one compound can differ by 70%. It differed from 16 less certain values, most of which include defects' resistance, by a factor of 1.9 on average (15 too low)."}, "Hall_coefficient_at_295_K_for_assumed_scattering_1e-10_m3_C": {"r²SCAN": {"equal_mean_free_paths": -1.69, "equal_relaxation_times": -2.93}, "PBEsol": {"equal_mean_free_paths": -1.27, "equal_relaxation_times": -2.8}, "LAK": {"equal_mean_free_paths": -2.39, "equal_relaxation_times": -3.13}, "HSE06": {"equal_mean_free_paths": -1.92, "equal_relaxation_times": -2.95}, "r²SCAN with spin–orbit coupling": {"equal_mean_free_paths": -1.66, "equal_relaxation_times": -2.93}}, "its_mean_for_equal_paths": {"sign": "All 5 methods with a value have it negative, though they share that assumption.", "range_across_methods_1e-10_m3_C": 1.12, "as_percent_of_their_mean_size": 63.0}, "from_that_mean": {"r²SCAN": {"sign": "as of electrons", "Hall_density_1e22_per_cm3": 3.7, "Hall_density_per_atom": 0.625, "Hall_mobility_for_each_nm_of_path_cm2_V_s": 1.83}, "PBEsol": {"sign": "as of electrons", "Hall_density_1e22_per_cm3": 4.89, "Hall_density_per_atom": 0.827, "Hall_mobility_for_each_nm_of_path_cm2_V_s": 1.41}, "LAK": {"sign": "as of electrons", "Hall_density_1e22_per_cm3": 2.61, "Hall_density_per_atom": 0.441, "Hall_mobility_for_each_nm_of_path_cm2_V_s": 2.45}, "HSE06": {"sign": "as of electrons", "Hall_density_1e22_per_cm3": 3.25, "Hall_density_per_atom": 0.549, "Hall_mobility_for_each_nm_of_path_cm2_V_s": 2.07}, "r²SCAN with spin–orbit coupling": {"sign": "as of electrons", "Hall_density_1e22_per_cm3": 3.75, "Hall_density_per_atom": 0.634, "Hall_mobility_for_each_nm_of_path_cm2_V_s": 1.8}}, "by_band_in_r²SCAN_for_equal_paths": {"about": "The bands near the Fermi level, upwards in energy, but for those with next to no part. Two that a screw axis sticks together on a face of the zone count as one.", "bands": [{"percent_of_the_conductivity": 76.3, "part_of_the_mean_Hall_coefficient_1e-10_m3_C": -0.99}, {"percent_of_the_conductivity": 23.7, "part_of_the_mean_Hall_coefficient_1e-10_m3_C": -0.696}]}, "magnetoresistance": {"about": "The rise of the resistivity in a field, in % and to no finer than 0.001, for equal paths. It depends only on the field times the path. A mean is over fields and currents along x, y and z. These values have no lab check.", "transverse_mean": {"r²SCAN": {"100 T nm": 1.2, "1000 T nm": 31.0}, "PBEsol": {"100 T nm": 1.3, "1000 T nm": 32.0}, "LAK": {"100 T nm": 1.2, "1000 T nm": 31.0}, "HSE06": {"100 T nm": 1.2, "1000 T nm": 31.0}, "r²SCAN with spin–orbit coupling": {"100 T nm": 1.2, "1000 T nm": 31.0}}, "longitudinal_mean": {"r²SCAN": {"100 T nm": 0.95, "1000 T nm": 19.0}, "PBEsol": {"100 T nm": 1.0, "1000 T nm": 20.0}, "LAK": {"100 T nm": 0.84, "1000 T nm": 15.0}, "HSE06": {"100 T nm": 0.93, "1000 T nm": 18.0}, "r²SCAN with spin–orbit coupling": {"100 T nm": 0.88, "1000 T nm": 18.0}}}, "Fermi_surface": {"r²SCAN": {"rho_lambda_1e-16_ohm_m2": 9.22, "mean_speed_1e5_m_s": 9.47, "ballistic_conductance_1e15_S_m2": {"(001)": 0.817, "(110)": 0.814, "(111)": 0.796}}, "PBEsol": {"rho_lambda_1e-16_ohm_m2": 9.05, "mean_speed_1e5_m_s": 8.94, "ballistic_conductance_1e15_S_m2": {"(001)": 0.831, "(110)": 0.83, "(111)": 0.811}}, "LAK": {"rho_lambda_1e-16_ohm_m2": 9.78, "mean_speed_1e5_m_s": 9.67, "ballistic_conductance_1e15_S_m2": {"(001)": 0.773, "(110)": 0.768, "(111)": 0.75}}, "HSE06": {"rho_lambda_1e-16_ohm_m2": 9.3, "mean_speed_1e5_m_s": 10.4, "ballistic_conductance_1e15_S_m2": {"(001)": 0.811, "(110)": 0.807, "(111)": 0.788}}, "r²SCAN with spin–orbit coupling": {"rho_lambda_1e-16_ohm_m2": 9.25, "mean_speed_1e5_m_s": 9.41, "ballistic_conductance_1e15_S_m2": {"(001)": 0.814, "(110)": 0.812, "(111)": 0.793}}}, "at_0_K": {"Hall_coefficient_1e-10_m3_C": {"r²SCAN": {"equal_mean_free_paths": -2.54, "equal_relaxation_times": -2.94}}, "largest_change_of_a_component_with_finer_meshes_and_sheets_in_r²SCAN": {"equal_mean_free_paths": {"1e-10_m3_C": 0.001, "percent_of_the_largest_component": 0.0}, "equal_relaxation_times": {"1e-10_m3_C": 0.0, "percent_of_the_largest_component": 0.0}}}, "copper_calculated_likewise": {"Hall_coefficient_at_295_K_1e-10_m3_C": {"with_the_phonons'_scattering": {"r²SCAN": -0.399, "PBEsol": -0.389, "RPBE": -0.477}, "equal_mean_free_paths": {"r²SCAN": -0.357, "PBEsol": -0.358, "LAK": -0.35, "HSE06": -0.375}, "equal_relaxation_times": {"r²SCAN": -0.452, "PBEsol": -0.453, "LAK": -0.444, "HSE06": -0.472}}, "transverse_magnetoresistance_at_100_T_nm_percent": {"r²SCAN": 0.027, "PBEsol": 0.027, "LAK": 0.027, "HSE06": 0.028}}, "structure_in_r²SCAN": {"conventional_cell": {"lengths_A": [4.0733, 4.0733, 4.0733], "angles_deg": [90.0, 90.0, 90.0]}, "primitive_vectors_A": [[4.0733, 0.0, 0.0], [0.0, 4.0733, 0.0], [0.0, 0.0, 4.0733]], "fractional_sites": [["Sc", 0.0, 0.0, 0.0], ["Ga", 0.0, 0.5, 0.5], ["Ga", 0.5, 0.0, 0.5], ["Ga", 0.5, 0.5, 0.0]]}, "run_times": ["r²SCAN relaxation of the crystal, with a search for lower electronic states, in our DFT code (4 atoms): 18 s on 32 vCPUs (AMD EPYC).", "r²SCAN Fermi sheets at 295 K, with their orbits in a magnetic field, in our DFT code (4 atoms): 222 s on 16 vCPUs (AMD EPYC).", "r²SCAN Fermi sheets at 0 K, with their orbits in a magnetic field, in our DFT code, 2 runs (4 atoms): 13 to 28 s each on 16 vCPUs (AMD EPYC).", "PBEsol Fermi sheets at 295 K, with their orbits in a magnetic field, in our DFT code (4 atoms): 260 s on 16 vCPUs (Intel Xeon).", "LAK Fermi sheets at 295 K, with their orbits in a magnetic field, in our DFT code (4 atoms): 222 s on 16 vCPUs (Intel Xeon).", "HSE06 Fermi sheets at 295 K, with their orbits in a magnetic field, in our DFT code (4 atoms): 139 s on 16 vCPUs (AMD EPYC).", "r²SCAN with spin–orbit coupling Fermi sheets at 295 K, with their orbits in a magnetic field, in our DFT code, in which at least one calculation stopped for want of memory: 44 s on 16 vCPUs (AMD EPYC).", "r²SCAN with spin–orbit coupling Fermi sheets at 295 K, with their orbits in a magnetic field, in our DFT code (4 atoms): 31 s on 16 vCPUs (AMD EPYC).", "r²SCAN phonons and their Hall coefficient, in our DFT code (4 atoms): 368 s on 32 vCPUs (Intel Xeon).", "PBEsol relaxation of the crystal, with a search for lower electronic states, in our DFT code (4 atoms): 14 s on 32 vCPUs (AMD EPYC).", "PBEsol phonons and their Hall coefficient, in our DFT code (4 atoms): 643 s on 32 vCPUs (Intel Xeon).", "RPBE relaxation of the crystal, with a search for lower electronic states, in our DFT code (4 atoms): 41 s on 32 vCPUs (Intel Xeon).", "RPBE phonons and their Hall coefficient, in our DFT code (4 atoms): 448 s on 32 vCPUs (AMD EPYC 9755).", "r²SCAN with spin–orbit coupling Fermi sheets at 295 K, for the sum over their triangles, in our DFT code (4 atoms): 31 s on 16 vCPUs (AMD EPYC)."]}